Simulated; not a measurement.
{"material": "amorphous SiO₂/largely crystalline HfO₂ with an oxide layer of 75% Mo and 25% Ba", "family": "dipole layers between amorphous silica and largely crystalline hafnia", "design": {"dopant": "Mo", "codopant": "Ba", "share": 25}, "added_cations_1e14_per_cm2": {"Ba": 1.81, "Mo": 5.44}, "method": "Learned potentials made this structure. NEP89 quenched the two films, and PET-MAD relaxed them, and then, with every mass set to 25 u, melted the middle of the stack at 5000 K, held it at 3200 K for 4.5 ps, cooled it to 1400 K in 9 ps and then to 100 K, and relaxed it. r²SCAN at 500 eV (PAW, Γ point, dipole correction) then relaxed it for up to 12 steps, towards 0.12 eV/Å. Atoms tagged 0 stayed where the potentials put them, and those tagged 2 moved as one body. The undoped stacks' and crystalline oxides' values were calculated beforehand in the DFT code, with the same PAW files. A threshold shift is the vacuum step of a blank, which is the same stack with a layer of HfO₂, less this stack's.", "check_against_measurements": "This method missed its check: for six elements, differences between mean shifts were 0.32 V off, where 0.25 was allowed and predicting no change gives 0.44. That supports a large change's direction, and not its size. The other quantities are unchecked. No measured shift was compared for Ba. No measured shift was compared for Mo.", "limits": "There is no silicon channel, gate metal or fixed charge, and the layer was put at the interface by hand. The potentials have no explicit long-range electrostatics. PET-MAD's energies favour large dipoles more than r²SCAN's do, so it probably exaggerates differences between layers. The slab's free faces can set its gap. The melt's height is fixed by an assumed volume for each oxide, which the added thickness mostly repeats.", "note": "This is one small glass. Its step scatters from glass to glass by 0.6 to 1.2 V, depending on the layer, so only the mean of many is a prediction. A state's shares are as the DFT code divides it among the atoms, and another division would give other shares.", "zero_of_the_shifts": "The blank only adds HfO₂ to HfO₂, which should shift nothing, yet its vacuum step lies 0.26 ± 0.05 V from that of the stack with no layer, for an unknown cause. So the zero of these shifts is unsure by about that much, and those from the blank were mostly more negative than the measured ones.", "threshold_shift_of_all_cells_V": {"mean": -0.727, "standard_error": 0.089, "cells": 125, "mean_from_the_stack_with_no_layer": -0.458}, "r2SCAN": {"vacuum_step_hafnia_less_silica_eV": -0.963, "slab_gap_eV": 2.026, "highest_filled_state_shares": {"O": 0.95, "Si": 0.0, "Hf": 0.05, "Mo": 0.0, "Ba": 0.0}, "lowest_empty_state_shares": {"O": 0.33, "Si": 0.0, "Hf": 0.01, "Mo": 0.66, "Ba": 0.0}, "threshold_shift_V": 0.166, "largest_force_left_eV_per_angstrom": 0.094, "dopants": {"Ba": {"effective_coordination_number": 6.77, "oxygen_bond_angstrom": 2.774, "share_of_its_oxygens_on_Si": 0.08, "share_of_its_oxygens_on_Hf": 0.46}, "Mo": {"effective_coordination_number": 3.78, "oxygen_bond_angstrom": 1.784, "share_of_its_oxygens_on_Si": 0.0, "share_of_its_oxygens_on_Hf": 0.38}}, "Si_O_Si_bridges": 48, "oxygens_on_one_Si": 0, "O_O_bonds": 0}, "structure_from_the_learned_potentials": {"cell_angstrom": [10.5, 10.5, 31.0], "elements": "O Si O O Si O O O Si O O O Si Si O O Si O O Si Si Si O O O O O O O Si Si O O Si O Si Si O Si O O O O O O O Si O O Si O Si O Si O Si O O O Si O O O Si O O Si Si O O O O O O Hf O O Hf O Hf O Hf O O Hf O O O O O O Hf O O Hf Hf O O Hf O Hf O O O O O O Hf Hf Hf O Hf O Hf Hf O Hf O O O O Hf O O O Hf Hf O O Hf O O O Hf O O Hf O O O Hf O O O O O O O Mo Mo O Mo O O O Ba O O Ba O Mo O O O Mo O O O O O O Mo", "tags": "1110100111100111100000000110110111001101000010001111101001101001000010112221222212112121221121211111221121111122211211221122122112221211122212211111111111111111111111111111", "positions_angstrom": [[0.459, 8.417, 12.63], [9.746, 9.442, 12.247], [5.976, 6.19, 9.349], [5.727, 4.44, 7.575], [4.144, 8.166, 11.94], [9.86, 3.636, 6.175], [4.069, 10.345, 7.914], [9.508, 9.47, 10.629], [0.726, 1.545, 12.118], [6.876, 3.913, 9.972], [5.646, 7.952, 12.582], [3.89, 1.062, 5.571], [5.192, 7.603, 6.359], [6.174, 1.148, 11.116], [0.97, 4.655, 10.219], [3.248, 5.707, 9.34], [1.647, 5.95, 9.479], [2.062, 2.992, 5.924], [9.553, 6.292, 6.333], [6.739, 4.906, 8.732], [4.602, 10.347, 6.368], [10.162, 10.208, 6.801], [0.714, 2.523, 8.111], [4.682, 3.587, 5.487], [3.867, 2.398, 7.83], [8.334, 8.91, 12.898], [2.242, 1.239, 12.559], [0.279, 1.008, 6.004], [8.949, 2.364, 9.412], [8.506, 8.648, 9.628], [3.622, 2.554, 6.21], [1.384, 7.206, 10.492], [3.651, 9.674, 12.107], [6.99, 8.681, 11.97], [6.201, 0.14, 6.536], [4.479, 6.776, 9.203], [1.345, 7.176, 12.113], [0.597, 1.42, 10.516], [4.22, 1.172, 8.856], [3.22, 0.955, 10.114], [7.399, 4.626, 5.599], [4.439, 8.884, 5.661], [8.222, 4.952, 8.046], [5.248, 6.187, 5.564], [5.694, 1.334, 9.553], [1.017, 6.368, 8.04], [5.783, 4.693, 5.982], [9.318, 7.638, 8.669], [0.664, 5.743, 12.557], [0.188, 4.448, 11.652], [4.94, 8.137, 18.979], [3.497, 0.729, 11.711], [10.194, 0.437, 12.733], [8.778, 4.847, 6.499], [6.524, 10.106, 11.381], [7.301, 9.563, 7.038], [8.658, 9.953, 6.26], [0.535, 3.112, 12.503], [0.252, 9.349, 17.474], [10.303, 7.266, 7.424], [7.478, 2.017, 11.519], [10.142, 0.188, 8.355], [4.367, 7.405, 7.729], [8.153, 3.159, 10.584], [7.586, 9.566, 8.641], [0.325, 8.695, 6.77], [10.347, 1.604, 9.122], [0.586, 2.57, 6.496], [9.107, 4.256, 11.314], [6.732, 8.081, 6.636], [2.938, 7.233, 12.624], [4.266, 7.872, 10.36], [8.721, 9.541, 23.499], [5.221, 6.818, 23.698], [1.722, 8.293, 25.084], [8.463, 2.53, 20.45], [3.463, 1.897, 25.508], [10.468, 0.456, 23.978], [5.214, 4.289, 23.501], [10.468, 5.705, 23.984], [1.668, 5.525, 19.897], [5.224, 8.292, 25.088], [1.713, 0.347, 19.984], [3.47, 0.184, 21.864], [6.969, 0.454, 23.985], [3.411, 5.527, 21.828], [6.967, 1.894, 25.513], [6.952, 5.032, 21.812], [10.471, 9.588, 25.451], [1.719, 6.818, 23.696], [6.89, 8.209, 21.334], [8.643, 9.165, 21.398], [1.718, 1.569, 23.692], [7.837, 3.544, 17.827], [8.715, 3.041, 25.089], [1.718, 4.15, 21.369], [1.577, 8.086, 19.656], [4.894, 5.471, 19.696], [6.934, 1.296, 19.991], [3.528, 8.18, 21.316], [1.716, 3.04, 25.085], [6.974, 9.588, 25.461], [0.116, 6.671, 17.887], [8.815, 0.414, 16.121], [3.471, 7.148, 25.508], [8.94, 0.07, 19.93], [0.052, 2.998, 21.715], [3.51, 1.492, 20.196], [8.917, 9.658, 18.091], [5.092, 4.333, 21.319], [10.468, 1.893, 25.509], [3.469, 5.705, 23.983], [8.72, 6.819, 23.697], [10.439, 6.732, 20.055], [1.691, 9.347, 21.325], [8.718, 1.571, 23.695], [10.459, 1.56, 20.344], [10.485, 5.515, 21.857], [3.473, 9.59, 25.459], [10.472, 7.146, 25.512], [7.494, 0.811, 18.102], [5.231, 9.293, 21.381], [5.226, 9.539, 23.503], [5.219, 1.567, 23.699], [5.856, 4.906, 16.086], [8.722, 8.292, 25.085], [6.968, 5.704, 23.986], [0.008, 0.199, 21.89], [5.547, 2.69, 20.225], [3.468, 0.455, 23.982], [6.959, 4.336, 25.462], [1.725, 9.54, 23.498], [10.401, 8.157, 21.565], [5.215, 3.042, 25.087], [6.994, 0.258, 21.787], [8.973, 5.364, 19.777], [3.325, 6.724, 19.877], [8.71, 4.291, 23.504], [6.973, 7.144, 25.513], [1.716, 4.289, 23.502], [8.812, 4.262, 21.391], [10.461, 4.336, 25.458], [3.464, 4.34, 25.459], [5.133, 0.155, 19.876], [5.269, 10.405, 16.886], [1.527, 1.429, 16.278], [6.739, 3.96, 13.603], [6.88, 1.984, 15.828], [1.798, 2.431, 17.608], [6.972, 10.479, 15.98], [3.448, 1.91, 18.166], [1.314, 7.835, 17.307], [3.416, 2.997, 21.524], [4.884, 1.505, 12.047], [1.936, 4.03, 16.967], [7.006, 6.153, 18.253], [4.282, 3.211, 14.644], [4.771, 7.793, 16.084], [3.242, 5.604, 15.289], [2.92, 6.904, 17.784], [5.951, 3.485, 15.027], [1.406, 7.526, 15.618], [9.429, 3.199, 15.69], [10.208, 1.957, 18.153], [8.745, 2.353, 16.976], [7.44, 8.881, 16.884], [6.517, 10.087, 14.416], [1.582, 2.788, 19.707], [7.544, 7.854, 10.675], [2.76, 9.421, 17.386], [8.882, 8.111, 19.398], [4.418, 8.865, 17.384]]}, "structure_after_r2SCAN": {"cell_angstrom": [10.5, 10.5, 31.0], "elements": "O Si O O Si O O O Si O O O Si Si O O Si O O Si Si Si O O O O O O O Si Si O O Si O Si Si O Si O O O O O O O Si O O Si O Si O Si O Si O O O Si O O O Si O O Si Si O O O O O O Hf O O Hf O Hf O Hf O O Hf O O O O O O Hf O O Hf Hf O O Hf O Hf O O O O O O Hf Hf Hf O Hf O Hf Hf O Hf O O O O Hf O O O Hf Hf O O Hf O O O Hf O O Hf O O O Hf O O O O O O O Mo Mo O Mo O O O Ba O O Ba O Mo O O O Mo O O O O O O Mo", "tags": "1110100111100111100000000110110111001101000010001111101001101001000010112221222212112121221121211111221121111122211211221122122112221211122212211111111111111111111111111111", "positions_angstrom": [[0.412, 8.449, 12.584], [9.701, 9.488, 12.246], [5.979, 6.194, 9.343], [5.727, 4.44, 7.575], [4.124, 8.184, 11.932], [9.86, 3.636, 6.175], [4.069, 10.345, 7.914], [9.472, 9.503, 10.627], [0.716, 1.566, 12.118], [6.87, 3.908, 9.964], [5.622, 7.973, 12.572], [3.89, 1.062, 5.571], [5.192, 7.603, 6.359], [6.161, 1.159, 11.107], [0.963, 4.671, 10.216], [3.248, 5.706, 9.342], [1.649, 5.957, 9.474], [2.062, 2.992, 5.924], [9.553, 6.292, 6.333], [6.739, 4.906, 8.732], [4.602, 10.347, 6.368], [10.162, 10.208, 6.801], [0.714, 2.523, 8.111], [4.682, 3.587, 5.487], [3.867, 2.398, 7.83], [8.28, 8.99, 12.908], [2.23, 1.252, 12.557], [0.279, 1.008, 6.004], [8.947, 2.359, 9.422], [8.499, 8.648, 9.629], [3.622, 2.554, 6.21], [1.364, 7.228, 10.458], [3.631, 9.693, 12.082], [6.962, 8.702, 11.959], [6.201, 0.14, 6.536], [4.479, 6.776, 9.203], [1.304, 7.219, 12.069], [0.602, 1.429, 10.514], [4.22, 1.172, 8.856], [3.214, 0.971, 10.108], [7.399, 4.626, 5.599], [4.439, 8.884, 5.661], [8.222, 4.952, 8.046], [5.248, 6.187, 5.564], [5.69, 1.352, 9.545], [1.017, 6.368, 8.04], [5.783, 4.693, 5.982], [9.318, 7.638, 8.669], [0.633, 5.784, 12.537], [0.173, 4.47, 11.641], [4.231, 8.56, 18.726], [3.483, 0.749, 11.702], [10.169, 0.475, 12.729], [8.778, 4.847, 6.499], [6.493, 10.107, 11.325], [7.301, 9.563, 7.038], [8.658, 9.953, 6.26], [0.527, 3.137, 12.489], [-0.47, 9.675, 17.252], [10.303, 7.266, 7.424], [7.46, 2.028, 11.526], [10.142, 0.188, 8.355], [4.367, 7.405, 7.729], [8.145, 3.162, 10.586], [7.586, 9.566, 8.641], [0.325, 8.695, 6.77], [10.347, 1.604, 9.122], [0.586, 2.57, 6.496], [9.095, 4.27, 11.305], [6.732, 8.081, 6.636], [2.884, 7.283, 12.606], [4.256, 7.872, 10.357], [7.99, 9.965, 23.329], [4.49, 7.242, 23.528], [0.991, 8.716, 24.914], [7.729, 2.956, 20.266], [2.732, 2.32, 25.338], [9.737, 0.88, 23.808], [4.483, 4.712, 23.332], [9.737, 6.128, 23.815], [0.958, 5.941, 19.731], [4.492, 8.715, 24.919], [0.985, 0.752, 19.806], [2.74, 0.617, 21.692], [6.238, 0.878, 23.815], [2.691, 5.958, 21.649], [6.236, 2.318, 25.343], [6.223, 5.454, 21.641], [9.74, 10.011, 25.281], [0.988, 7.241, 23.526], [6.164, 8.643, 21.148], [7.922, 9.588, 21.231], [0.987, 1.992, 23.522], [7.118, 3.902, 17.608], [7.984, 3.464, 24.919], [0.988, 4.567, 21.201], [0.865, 8.495, 19.481], [4.184, 5.893, 19.511], [6.206, 1.712, 19.794], [2.829, 8.622, 21.119], [0.984, 3.464, 24.916], [6.243, 10.011, 25.292], [-0.578, 7.012, 17.724], [8.14, 0.769, 15.965], [2.74, 7.572, 25.338], [8.208, 0.488, 19.758], [-0.688, 3.425, 21.56], [2.789, 1.912, 20.039], [8.244, 10.064, 17.93], [4.37, 4.76, 21.142], [9.736, 2.317, 25.339], [2.738, 6.128, 23.813], [7.989, 7.242, 23.527], [9.724, 7.143, 19.888], [0.969, 9.761, 21.147], [7.987, 1.995, 23.526], [9.717, 1.989, 20.195], [9.754, 5.939, 21.681], [2.742, 10.014, 25.29], [9.741, 7.569, 25.342], [6.769, 1.201, 17.904], [4.52, 9.738, 21.229], [4.495, 9.962, 23.333], [4.488, 1.991, 23.529], [5.278, 5.238, 15.822], [7.991, 8.715, 24.916], [6.237, 6.127, 23.816], [-0.727, 0.622, 21.716], [4.825, 3.111, 20.059], [2.737, 0.878, 23.812], [6.228, 4.76, 25.293], [0.994, 9.963, 23.329], [9.683, 8.582, 21.397], [4.484, 3.466, 24.918], [6.272, 0.688, 21.61], [8.25, 5.778, 19.604], [2.613, 7.141, 19.706], [7.978, 4.714, 23.335], [6.242, 7.568, 25.344], [0.984, 4.713, 23.332], [8.077, 4.683, 21.22], [9.73, 4.76, 25.289], [2.733, 4.763, 25.29], [4.412, 0.577, 19.704], [4.569, 10.757, 16.595], [0.816, 1.759, 16.076], [6.413, 4.361, 13.388], [6.212, 2.318, 15.563], [1.038, 2.739, 17.432], [6.311, 10.799, 15.796], [2.697, 2.263, 17.998], [0.607, 8.169, 17.11], [2.692, 3.429, 21.352], [4.872, 1.525, 12.041], [1.161, 4.343, 16.809], [6.329, 6.57, 18.052], [3.814, 3.685, 14.148], [4.099, 8.098, 15.852], [2.635, 5.844, 15.251], [2.232, 7.276, 17.612], [5.449, 3.878, 14.698], [0.71, 7.788, 15.442], [8.755, 3.54, 15.504], [9.496, 2.292, 17.973], [8.033, 2.706, 16.775], [6.759, 9.243, 16.747], [6.032, 10.305, 14.218], [0.846, 3.191, 19.555], [7.548, 7.854, 10.688], [2.053, 9.762, 17.071], [8.184, 8.527, 19.231], [3.708, 9.208, 17.116]]}, "run_times": ["melt and quench of 2 cells with the learned potential PET-MAD, 64 runs (172 atoms): 2,215 to 5,011 s each on 4 vCPUs (AMD EPYC, Intel Xeon).", "r²SCAN relaxation, 128 runs (172 atoms): 112 to 2,247 s each on 16 vCPUs (AMD EPYC, Intel Xeon).", "HSE06 single point, 4 runs (172 atoms): 556 to 752 s each on 16 vCPUs (AMD EPYC, Intel Xeon)."]}